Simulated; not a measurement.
{"case": "Al in place of Ge at the interface of NiGe(001) on Ge(001)", "method": "The results below are calculated by density functional theory, and not measured. Each follows the name of its functional. The learned potential PET-MAD relaxed 307 starting structures. From its lowest and displacements of the best, r²SCAN in our DFT code (PAW, 500 eV, Gaussian smearing of 0.1 eV) relaxed 27 to 0.02 eV/Å on a shifted 3×2 k-mesh, and gave the listed sites' values on 5×4. The slab has a dipole correction. Its two ends are held, at the distance that PET-MAD's relaxation or else the clean cell gave, unless r²SCAN's stress across it was over 0.3 GPa and so reset that. HSE06, also in our DFT code, ran on the whole cell at r²SCAN's structures. Its value is its difference from r²SCAN on 2×2, added to r²SCAN's. Taking that on 2×2 with another shift instead moves the energies and shifts that are given by up to 0.02 eV. For 5 of HSE06's sites our DFT code warned that a state with a gap or unpaired electrons might lie lower, which wasn't pursued. Band edges are the bulk crystal's in the same functional, placed in the cell by the potential at its atoms. A site has spin only where a moment is given. Nothing has spin–orbit coupling.", "check_against_measurements": "This method failed its check against measurements: r²SCAN missed 14 segregation and partition energies at silicides and germanides by 0.46 eV (root mean square), against 0.28 eV for guessing zero, though nearly all of those rest on one study each and about half weren't at equilibrium. Its shifts at the lowest site missed 22 measured changes in the effective barrier, mostly at unknown densities of dopant, by 0.26 eV, against 0.29 eV for guessing no change, and had the right sign for only 11 of the 15 that were 0.1 eV or more. No measurement tested the segregation energy from the semiconductor's interior, which site is lowest, the barriers themselves, or any value in HSE06 or at the lower density.", "numerical_checks": "In 24 cases at contacts, r²SCAN single points in VASP came within 0.08 eV of our DFT code's for one segregation energy each and any shift, and a finer k-mesh moved those by up to 0.04 eV. A longer search found no lower site for that energy but for a form of Se in Si that only a dense sheet can take. A slab thinner by a fifth moved four dopants' energies at one contact by up to 0.07 eV from the semiconductor's interior and 0.13 eV from the metal's.", "limits": "This is one ordered interface at 0 K, with one dopant atom in each cell. It has no steps, dislocations, vacancies, clusters or second phases, which can dominate a real sample, and nothing tests whether so much of the dopant would dissolve.", "interface": "Calculated figures here are r²SCAN's, unless another method is named. NiGe (MnP type, space group Pnma, with a = 5.31, b = 3.45 and c = 5.80 Å before straining) is laid with its (001) face on Ge(001), and its [2 1 0] direction along the semiconductor's [0 1 0]. The semiconductor has r²SCAN's own lattice, and the contact is strained to fit it, by +1.7% along that direction and +3.8% across it, with a shear strain of 0.8%. That leaves it under a mean tension of 3.8 GPa, which a relaxed film lacks. That stress lowers a dopant's energy inside the contact by about 0.12 eV for each 5 Å³ that it adds, and does the opposite for one that shrinks the crystal. This orientation was picked because it fits a small cell, and needn't be the one in which a real film grows. The Ge ends in a plane of 5 Ge (a whole one has 6), with 1 bond between those atoms. The next plane has 1 Ni, and the one over it 1 Ge. At the interface, 1 Ni lies off the contact's own sites, and is counted with it. The bonds from the semiconductor to the contact, up to 1.2 times the sum of the covalent radii, are 7 Ge–Ni of 2.35 to 2.53 Å and 5 Ge–Ge of 2.43 to 2.80 Å. The slab has 30 Å of the semiconductor under 17 Å of the contact. The contact's far face is held on the strained crystal's sites, and is bare. Hydrogen closes every bond of the semiconductor's far face. In r²SCAN the Fermi level lies in or close to the valence band, so carriers bend the bands, by 0.06 eV between a depth of 8 Å and where the barrier is read. A test of whether the clean slab would keep a magnetic moment gave no result. The learned potential PET-MAD searched over where each crystal ends and how the two lie, with single atoms of Ni and Ge added or removed, and r²SCAN relaxed 10 of its lowest structures. The lowest of those was taken. Short anneals with that potential then found no lower arrangement of the same atoms. The search may have missed a lower structure, and kept only abrupt ones, so any mixing or further reaction of the two crystals is left out. The structure wasn't compared with a measured one.", "definitions": "The segregation energy is that of the cell with Al on the lowest site found at the interface, less that with it on the lowest found in one side's interior, both in place of Ge. It is negative where the dopant prefers the interface, which reaches from about 3.7 Å under the boundary to 3.6 Å over it. The boundary is the height at which Ge, below, meets NiGe. The energies in sites count from that lowest site at the interface. Every cell is neutral and has one dopant, so in an interior too the dopants form a sheet. Its carriers can pass to the other side, 1 to 2 nm away, so that reference isn't a bulk crystal's at a set Fermi level. The shift is the doped cell's barrier for electrons less the clean cell's, from the electrostatic potential at the deep atoms of each side, so that it includes any band bending in the first 1 to 2 nm. The barrier for holes changes by as much the other way. A barrier lies between the Fermi level and a band edge of bulk Ge, and is negative where the Fermi level is in that band. Al was also tried in place of Ni or as an interstitial, with DFT only where the potential put that near the lowest. Sites that replace different atoms are compared at the chemical potentials that the crystals Ge and NiGe set.", "warnings": ["HSE06 had a coarse k-mesh here, on which other contacts' shifts were up to about 0.1 eV off.", "In r²SCAN the fit leaves NiGe under a mean tension of 3.8 GPa, which can move a misfitting dopant's energy there by tenths of an eV from a relaxed film's.", "There is no value at a lower density, so how far the results are from a lone dopant's is untested.", "Some of these results are doubtful; see the notes after them."], "dopant_density_in_1e14_per_cm2": 1.03, "segregation_energy_eV": {"from the interior of Ge": {"r2SCAN": -0.8, "HSE06": -0.93}, "from the interior of NiGe": {"r2SCAN": -0.07, "HSE06": -0.03}}, "electron_barrier_shift_eV": {"r2SCAN": 0.0, "HSE06": -0.01}, "lowest_site_at_the_interface": {"relaxed_in": "r2SCAN", "place": "the third atomic layer of NiGe", "sort": "in place of Ge", "height_over_the_boundary_A": 1.4, "neighbours": "5 Ni at 2.36 to 2.61 Å", "replaces_atom": 163}, "partition_energy_eV": {"inside NiGe less inside Ge": {"r2SCAN": -0.73, "HSE06": -0.9}}, "barriers_eV": {"r2SCAN": {"clean": {"for electrons": 0.38, "for holes": -0.03}, "doped": {"for electrons": 0.38, "for holes": -0.03}}, "HSE06": {"clean": {"for electrons": 0.73, "for holes": 0.01}, "doped": {"for electrons": 0.72, "for holes": 0.02}}}, "sites": [{"relaxed_in": "r2SCAN", "place": "the interior of Ge", "sort": "in place of Ge", "height_over_the_boundary_A": -15.8, "neighbours": "4 Ge at 2.46 Å", "replaces_atom": 58, "counts_as_the_interface": false, "energy_eV": {"r2SCAN": 0.8, "HSE06": 0.93}, "raises_the_upper_ends_levels_against_the_lowers_by_eV": {"r2SCAN": -0.18}}, {"relaxed_in": "r2SCAN", "place": "the seventh atomic layer of Ge", "sort": "in place of Ge", "height_over_the_boundary_A": -8.6, "neighbours": "4 Ge at 2.46 to 2.47 Å", "replaces_atom": 90, "counts_as_the_interface": false, "energy_eV": {"r2SCAN": 0.76}}, {"relaxed_in": "r2SCAN", "place": "the third atomic layer of Ge", "sort": "in place of Ge", "height_over_the_boundary_A": -2.8, "neighbours": "4 Ge at 2.49 to 2.56 Å", "replaces_atom": 112, "counts_as_the_interface": true, "energy_eV": {"r2SCAN": 0.47, "HSE06": 0.49}, "electron_barrier_shift_eV": {"r2SCAN": 0.04, "HSE06": 0.07}}, {"relaxed_in": "r2SCAN", "place": "the first atomic layer of Ge", "sort": "in place of Ge", "height_over_the_boundary_A": 0.2, "neighbours": "2 Ni at 2.44 to 2.87 Å and 3 Ge at 2.49 to 2.72 Å", "replaces_atom": 132, "counts_as_the_interface": true, "energy_eV": {"r2SCAN": 0.22}, "electron_barrier_shift_eV": {"r2SCAN": 0.01}}, {"relaxed_in": "r2SCAN", "place": "the second atomic layer of NiGe", "sort": "in place of Ge", "height_over_the_boundary_A": 0.4, "neighbours": "3 Ni at 2.25 to 2.42 Å and 1 Ge at 2.47 Å", "replaces_atom": 126, "counts_as_the_interface": true, "energy_eV": {"r2SCAN": 0.08}, "electron_barrier_shift_eV": {"r2SCAN": -0.01}}, {"relaxed_in": "r2SCAN", "place": "the third atomic layer of NiGe", "sort": "in place of Ge", "height_over_the_boundary_A": 1.4, "neighbours": "5 Ni at 2.36 to 2.61 Å", "replaces_atom": 163, "counts_as_the_interface": true, "energy_eV": {"r2SCAN": 0.0, "HSE06": 0.0}, "electron_barrier_shift_eV": {"r2SCAN": 0.0, "HSE06": -0.01}}, {"relaxed_in": "r2SCAN", "place": "the sixth atomic layer of NiGe", "sort": "in place of Ge", "height_over_the_boundary_A": 3.0, "neighbours": "6 Ni at 2.40 to 2.69 Å", "replaces_atom": 180, "counts_as_the_interface": true, "energy_eV": {"r2SCAN": 0.1}, "electron_barrier_shift_eV": {"r2SCAN": -0.01}}, {"relaxed_in": "r2SCAN", "place": "the sixth atomic layer of NiGe", "sort": "in place of Ge", "height_over_the_boundary_A": 3.0, "neighbours": "6 Ni at 2.42 to 2.51 Å and 1 Ge at 2.81 Å", "replaces_atom": 172, "counts_as_the_interface": true, "energy_eV": {"r2SCAN": 0.0, "HSE06": -0.06}, "electron_barrier_shift_eV": {"r2SCAN": -0.01, "HSE06": -0.03}}, {"relaxed_in": "r2SCAN", "place": "the interior of NiGe", "sort": "in place of Ge", "height_over_the_boundary_A": 8.7, "neighbours": "6 Ni at 2.40 to 2.53 Å", "replaces_atom": 221, "counts_as_the_interface": false, "energy_eV": {"r2SCAN": 0.08}}, {"relaxed_in": "r2SCAN", "place": "the interior of NiGe", "sort": "in place of Ge", "height_over_the_boundary_A": 9.8, "neighbours": "6 Ni at 2.40 to 2.52 Å", "replaces_atom": 243, "counts_as_the_interface": false, "energy_eV": {"r2SCAN": 0.07, "HSE06": 0.03}}], "change_in_an_electrons_potential_energy": {"about": "In r²SCAN, with the dopant on that lowest site: the median over the other atoms in slices of 4 Å, against the deep atoms of Ge.", "height_over_the_boundary_A": [-29, -26, -21, -18, -14, -10, -6, -2, 2, 6, 10, 14, 17], "eV": [0.0, 0.0, 0.0, 0.0, 0.0, 0.0, 0.0, 0.0, 0.02, 0.01, 0.01, 0.0, 0.0]}, "structures": {"about": "Cartesian positions in Å, both relaxed in r²SCAN. The doped one has the lowest site at the interface, and began from PET-MAD's relaxed structure. Atoms count from 1.", "cell": [[4.013, 8.0261, 0.0], [-8.0261, 8.0261, 0.0], [0.0, 0.0, 61.3944]], "boundary_z": 37.74, "held_atoms": [1, 2, 8, 9, 15, 16, 22, 23, 29, 30, 36, 37, 43, 44, 45, 46, 47, 48, 49, 50, 51, 52, 53, 54, 198, 199, 200, 201, 214, 215, 216, 217, 230, 231, 232, 233, 246, 247, 248, 249, 262, 263, 264, 265], "clean": ["Ge -0.010 2.310 7.882", "Ge -2.016 13.998 9.213", "Ge -6.029 7.983 10.627", "Ge -0.009 12.046 12.042", "Ge -4.022 6.026 13.460", "Ge 1.998 10.033 14.879", "Ge -2.014 4.014 16.298", "Ge -0.009 6.323 7.883", "Ge -6.029 9.985 9.212", "Ge -6.029 11.995 10.627", "Ge -4.022 8.033 12.042", "Ge -4.022 10.040 13.460", "Ge -2.015 6.020 14.878", "Ge -2.014 8.026 16.297", "Ge -0.010 10.336 7.882", "Ge 1.997 5.971 9.213", "Ge 1.997 7.983 10.627", "Ge -4.022 12.046 12.042", "Ge -4.022 14.052 13.460", "Ge -2.015 10.033 14.879", "Ge -2.014 12.040 16.298", "Ge -4.023 6.323 7.883", "Ge 1.997 9.985 9.212", "Ge -2.016 3.969 10.627", "Ge 4.004 8.033 12.042", "Ge -0.009 2.014 13.460", "Ge -2.015 14.046 14.878", "Ge -6.028 8.026 16.297", "Ge -4.023 10.336 7.882", "Ge -2.016 5.972 9.213", "Ge -2.016 7.983 10.627", "Ge -0.009 4.020 12.042", "Ge -0.009 6.026 13.460", "Ge -6.028 10.033 14.879", "Ge 1.999 4.014 16.298", "Ge -4.023 14.349 7.883", "Ge -2.016 9.985 9.213", "Ge -2.016 11.995 10.627", "Ge -0.009 8.033 12.042", "Ge -0.009 10.040 13.460", "Ge 1.998 6.020 14.878", "Ge 1.999 8.026 16.297", "H -0.009 3.816 7.617", "H -0.009 1.657 6.500", "H -0.009 5.671 6.500", "H -0.009 7.829 7.618", "H -0.009 11.842 7.617", "H -0.010 9.683 6.500", "H -4.023 7.829 7.619", "H -4.023 5.671 6.500", "H -4.023 11.842 7.617", "H -4.022 9.683 6.500", "H -4.022 13.697 6.500", "H -4.022 15.855 7.619", "Ge 4.005 8.026 17.717", "Ge -0.008 2.006 19.136", "Ge -2.013 14.047 20.558", "Ge -6.026 8.028 21.979", "Ge -0.006 12.037 23.392", "Ge -4.023 6.017 24.809", "Ge 2.003 10.033 26.246", "Ge -2.017 4.018 27.666", "Ge 4.008 8.020 29.077", "Ge -0.008 4.014 17.718", "Ge -0.007 6.021 19.138", "Ge -6.027 10.032 20.555", "Ge 2.000 4.011 21.974", "Ge -4.019 8.030 23.399", "Ge -4.017 10.037 24.821", "Ge -2.018 6.011 26.226", "Ge -2.010 8.018 27.635", "Ge -0.011 4.024 29.090", "Ge -0.007 8.026 17.716", "Ge -0.007 10.032 19.135", "Ge 2.000 6.021 20.558", "Ge 2.001 8.027 21.979", "Ge -4.018 12.037 23.392", "Ge -4.019 14.041 24.811", "Ge -2.006 10.039 26.237", "Ge -2.008 12.048 27.661", "Ge -0.006 7.999 29.053", "Ge -0.008 12.040 17.718", "Ge -4.020 6.021 19.138", "Ge 1.999 10.032 20.556", "Ge -2.013 4.013 21.973", "Ge 4.007 8.028 23.401", "Ge -0.005 2.011 24.821", "Ge -2.014 14.047 26.232", "Ge -6.029 8.028 27.648", "Ge -0.009 12.045 29.094", "Ge -4.021 8.026 17.716", "Ge -4.020 10.032 19.136", "Ge -2.013 6.022 20.557", "Ge -2.012 8.028 21.979", "Ge -0.007 4.011 23.392", "Ge -0.006 6.014 24.814", "Ge -6.025 10.042 26.243", "Ge 2.004 4.020 27.674", "Ge -4.014 8.033 29.049", "Ge -4.021 12.040 17.718", "Ge -4.020 14.047 19.138", "Ge -2.013 10.031 20.554", "Ge -2.012 12.036 21.973", "Ge -0.005 8.026 23.400", "Ge -0.001 10.035 24.819", "Ge 2.002 6.010 26.231", "Ge 2.007 8.012 27.649", "Ge -4.007 12.050 29.091", "Ge -0.029 2.004 30.486", "Ge -5.980 6.053 31.944", "Ge -6.013 8.086 33.363", "Ge -0.015 12.008 34.835", "Ge -4.318 6.027 36.215", "Ge -1.775 1.861 37.879", "Ge -0.001 6.028 30.527", "Ge -6.032 10.030 31.873", "Ge -6.010 12.011 33.302", "Ge -4.066 8.114 34.875", "Ge -3.799 10.168 36.271", "Ge -2.203 6.168 37.468", "Ge -0.026 9.993 30.462", "Ge 2.022 6.033 31.941", "Ge 2.013 8.049 33.367", "Ge -3.920 12.004 34.624", "Ge -4.042 14.004 36.000", "Ge -1.210 8.295 38.191", "Ge -4.005 6.053 30.491", "Ge 1.957 10.012 31.889", "Ge -2.095 3.999 33.280", "Ge 0.011 0.078 34.796", "Ge 0.062 2.116 36.225", "Ge -2.339 13.780 37.760", "Ge -4.012 10.023 30.482", "Ge -2.023 6.055 31.944", "Ge -2.030 8.030 33.438", "Ge -0.078 3.945 34.606", "Ge -0.122 5.911 36.032", "Ge -5.926 10.801 37.437", "Ge -3.991 14.055 30.525", "Ge -2.008 9.978 31.908", "Ge -1.925 12.002 33.270", "Ge 0.029 8.058 34.825", "Ge 0.100 10.015 36.417", "Ge 1.967 5.280 37.155", "Ni 3.095 8.634 39.692", "Ni -2.247 2.904 40.124", "Ge -6.598 7.987 39.125", "Ge 0.147 2.423 40.828", "Ni -6.157 7.175 42.435", "Ni 0.615 1.540 43.161", "Ge 3.528 7.800 41.950", "Ge -1.731 2.178 43.676", "Ni -3.094 5.468 39.695", "Ni -4.514 8.011 40.343", "Ge -0.934 4.591 39.093", "Ge -2.271 7.292 40.908", "Ni -0.583 3.901 42.495", "Ni -1.793 6.332 43.163", "Ge -2.844 4.540 41.877", "Ge -4.094 7.042 43.650", "Ni -5.825 10.209 39.711", "Ni 1.047 4.676 40.367", "Ge -3.565 9.885 39.184", "Ge -4.652 12.094 40.720", "Ni -2.970 8.851 42.465", "Ni -4.157 11.220 43.079", "Ge -5.332 9.458 41.956", "Ge 1.522 3.786 43.652", "Ni -0.166 7.017 39.842", "Ni -1.299 9.533 40.287", "Ge 2.096 6.549 39.221", "Ge 0.980 8.781 40.874", "Ni 2.642 5.521 42.463", "Ni 1.432 7.948 43.144", "Ge 0.300 6.140 42.010", "Ge -0.908 8.626 43.668", "Ni -2.519 12.136 39.567", "Ni -3.809 14.332 40.331", "Ge -0.286 11.487 39.075", "Ge -5.300 5.755 40.758", "Ni 0.206 10.371 42.417", "Ni -0.932 12.802 43.074", "Ge -2.099 11.117 41.816", "Ge -3.275 13.448 43.619", "Ni -1.884 10.416 37.726", "Ni 3.061 8.699 45.282", "Ni -2.165 3.082 45.933", "Ge -6.627 8.052 44.729", "Ge 0.183 2.424 46.475", "Ni -6.181 7.171 48.081", "Ni 3.070 8.724 50.904", "Ni -2.142 3.105 51.550", "Ni 0.638 1.543 48.737", "Ge -6.627 8.059 50.345", "Ge 3.517 7.818 47.536", "Ge -1.704 2.207 49.292", "Ge 0.184 2.464 52.121", "Ni -6.194 7.193 53.686", "Ni 0.628 1.575 54.348", "Ge 3.508 7.854 53.140", "Ge -1.709 2.236 54.894", "Ni -3.357 5.512 45.270", "Ni -4.542 7.932 45.917", "Ge -1.025 4.827 44.752", "Ge -2.215 7.261 46.469", "Ni -0.576 3.951 48.074", "Ni -3.350 5.516 50.901", "Ni -4.549 7.921 51.549", "Ni -1.767 6.363 48.730", "Ge -1.012 4.848 50.339", "Ge -2.912 4.620 47.529", "Ge -4.103 7.032 49.290", "Ge -2.223 7.279 52.121", "Ni -0.576 3.983 53.686", "Ni -1.780 6.391 54.348", "Ge -2.913 4.644 53.140", "Ge -4.117 7.052 54.894", "Ni -5.758 10.323 45.279", "Ni 1.064 4.686 45.925", "Ge -3.416 9.699 44.712", "Ge -4.613 12.070 46.474", "Ni -2.968 8.778 48.080", "Ni -5.760 10.331 50.900", "Ni 1.063 4.710 51.545", "Ni -4.176 11.183 48.739", "Ge -3.416 9.666 50.344", "Ge -5.306 9.434 47.540", "Ge 1.505 3.814 49.286", "Ge -4.633 12.093 52.121", "Ni -2.984 8.799 53.686", "Ni -4.188 11.206 54.348", "Ge -5.321 9.460 53.140", "Ge 1.501 3.841 54.894", "Ni -0.138 7.110 45.266", "Ni -1.343 9.529 45.934", "Ge 2.203 6.430 44.733", "Ge 0.986 8.853 46.480", "Ni 2.644 5.560 48.079", "Ni -0.140 7.118 50.902", "Ni -1.339 9.524 51.554", "Ni 1.440 7.960 48.741", "Ge 2.201 6.451 50.345", "Ge 0.308 6.215 47.530", "Ge -0.897 8.635 49.294", "Ge 0.986 8.884 52.121", "Ni 2.635 5.588 53.686", "Ni 1.431 7.996 54.348", "Ge 0.297 6.249 53.140", "Ge -0.906 8.657 54.894", "Ni -2.541 11.950 45.259", "Ni -3.741 14.330 45.918", "Ge -0.218 11.276 44.697", "Ge -5.419 5.657 46.475", "Ni 0.235 10.379 48.083", "Ni -2.546 11.936 50.901", "Ni -3.749 14.340 51.548", "Ni -0.966 12.791 48.741", "Ge -0.207 11.271 50.343", "Ge -2.100 11.050 47.533", "Ge -3.305 13.451 49.292", "Ge -5.433 5.674 52.121", "Ni 0.227 10.404 53.686", "Ni -0.977 12.812 54.348", "Ge -2.110 11.065 53.140", "Ge -3.314 13.473 54.894"], "doped": ["Ge -0.010 2.310 7.909", "Ge -2.016 13.998 9.240", "Ge -6.024 7.983 10.653", "Ge -0.003 12.047 12.068", "Ge -4.012 6.028 13.485", "Ge 2.009 10.036 14.904", "Ge -2.000 4.017 16.322", "Ge -0.009 6.323 7.909", "Ge -6.029 9.985 9.239", "Ge -6.024 11.996 10.653", "Ge -4.016 8.035 12.068", "Ge -4.012 10.041 13.486", "Ge -2.004 6.022 14.903", "Ge -2.000 8.029 16.321", "Ge -0.010 10.336 7.909", "Ge 1.997 5.972 9.240", "Ge 2.002 7.983 10.653", "Ge -4.016 12.047 12.068", "Ge -4.012 14.054 13.485", "Ge -2.004 10.036 14.904", "Ge -2.000 12.043 16.322", "Ge -4.023 6.323 7.910", "Ge 1.997 9.985 9.239", "Ge -2.011 3.970 10.653", "Ge 4.010 8.035 12.068", "Ge 0.001 2.015 13.485", "Ge -2.004 14.048 14.903", "Ge -6.014 8.029 16.321", "Ge -4.023 10.336 7.909", "Ge -2.016 5.972 9.239", "Ge -2.011 7.983 10.653", "Ge -0.003 4.021 12.068", "Ge 0.001 6.028 13.485", "Ge -6.017 10.036 14.904", "Ge 2.013 4.017 16.322", "Ge -4.023 14.349 7.910", "Ge -2.016 9.985 9.239", "Ge -2.011 11.996 10.653", "Ge -0.003 8.035 12.068", "Ge 0.001 10.042 13.486", "Ge 2.009 6.022 14.903", "Ge 2.013 8.029 16.321", "H -0.009 3.816 7.644", "H -0.009 1.657 6.527", "H -0.009 5.671 6.527", "H -0.009 7.829 7.645", "H -0.009 11.842 7.644", "H -0.010 9.683 6.527", "H -4.023 7.829 7.645", "H -4.023 5.671 6.527", "H -4.023 11.842 7.644", "H -4.022 9.683 6.527", "H -4.022 13.697 6.527", "H -4.022 15.855 7.646", "Ge 4.021 8.030 17.740", "Ge 0.011 2.010 19.159", "Ge -1.993 14.051 20.580", "Ge -6.003 8.033 22.000", "Ge 0.019 12.043 23.413", "Ge -3.995 6.023 24.829", "Ge 2.032 10.039 26.265", "Ge -1.984 4.023 27.685", "Ge 4.043 8.026 29.094", "Ge 0.008 4.018 17.741", "Ge 0.012 6.025 19.160", "Ge -6.007 10.036 20.577", "Ge 2.024 4.016 21.996", "Ge -3.995 8.035 23.419", "Ge -3.989 10.043 24.841", "Ge -1.988 6.017 26.246", "Ge -1.978 8.024 27.654", "Ge 0.024 4.032 29.108", "Ge 0.008 8.030 17.739", "Ge 0.012 10.036 19.158", "Ge 2.020 6.025 20.580", "Ge 2.024 8.032 22.000", "Ge -3.993 12.043 23.413", "Ge -3.990 14.047 24.832", "Ge -1.977 10.045 26.257", "Ge -1.974 12.054 27.679", "Ge 0.026 8.007 29.071", "Ge 0.008 12.044 17.741", "Ge -4.001 6.025 19.160", "Ge 2.019 10.036 20.578", "Ge -1.990 4.018 21.995", "Ge 4.032 8.034 23.421", "Ge 0.023 2.016 24.841", "Ge -1.984 14.053 26.252", "Ge -5.995 8.036 27.668", "Ge 0.025 12.052 29.112", "Ge -4.005 8.030 17.739", "Ge -4.002 10.036 19.158", "Ge -1.993 6.026 20.579", "Ge -1.989 8.033 22.000", "Ge 0.018 4.016 23.413", "Ge 0.022 6.019 24.834", "Ge -5.996 10.048 26.262", "Ge 2.038 4.027 27.692", "Ge -3.979 8.040 29.070", "Ge -4.005 12.043 17.741", "Ge -4.001 14.050 19.161", "Ge -1.993 10.036 20.576", "Ge -1.989 12.041 21.995", "Ge 0.019 8.031 23.421", "Ge 0.027 10.041 24.839", "Ge 2.032 6.017 26.250", "Ge 2.039 8.018 27.668", "Ge -3.971 12.056 29.109", "Ge 0.010 2.011 30.501", "Ge -5.941 6.058 31.964", "Ge -5.965 8.091 33.380", "Ge 0.030 12.015 34.865", "Ge -4.266 6.042 36.248", "Ge -1.719 1.888 37.886", "Ge 0.034 6.035 30.544", "Ge -5.992 10.035 31.888", "Ge -5.973 12.019 33.309", "Ge -4.022 8.128 34.901", "Ge -3.746 10.187 36.290", "Ge -2.113 6.165 37.480", "Ge 0.011 10.001 30.480", "Ge 2.061 6.040 31.952", "Ge 2.059 8.058 33.373", "Ge -3.892 12.013 34.640", "Ge -4.005 14.017 36.007", "Ge -1.327 8.379 38.205", "Ge -3.966 6.060 30.511", "Ge 1.998 10.024 31.902", "Ge -2.055 4.007 33.299", "Ge 0.055 0.088 34.804", "Ge 0.125 2.121 36.234", "Ge -2.306 13.756 37.759", "Ge -3.971 10.032 30.501", "Ge -1.985 6.065 31.965", "Ge -1.986 8.042 33.460", "Ge -0.035 3.953 34.619", "Ge -0.057 5.930 36.029", "Ge -5.875 10.809 37.471", "Ge -3.952 14.062 30.541", "Ge -1.968 9.991 31.931", "Ge -1.885 12.014 33.299", "Ge 0.084 8.079 34.834", "Ge 0.157 10.019 36.435", "Ge 2.016 5.289 37.173", "Ni 3.112 8.635 39.696", "Ni -2.261 2.902 40.161", "Ge -6.575 7.973 39.140", "Ge 0.123 2.419 40.857", "Ni -6.176 7.167 42.449", "Ni 0.610 1.538 43.168", "Ge 3.523 7.793 41.951", "Ge -1.745 2.168 43.673", "Ni -3.061 5.469 39.697", "Ni -4.542 7.987 40.365", "Ge -0.921 4.523 39.064", "Ge -2.300 7.330 40.888", "Ni -0.600 3.901 42.502", "Ni -1.799 6.335 43.154", "Ge -2.857 4.539 41.887", "Ge -4.101 7.044 43.646", "Ni -5.877 10.191 39.727", "Ni 1.031 4.669 40.368", "Al -3.602 9.918 39.152", "Ge -4.652 12.065 40.664", "Ni -2.982 8.862 42.461", "Ni -4.165 11.215 43.071", "Ge -5.337 9.455 41.941", "Ge 1.517 3.783 43.645", "Ni -0.219 7.008 39.808", "Ni -1.285 9.543 40.288", "Ge 2.084 6.551 39.246", "Ge 0.972 8.764 40.850", "Ni 2.640 5.501 42.432", "Ni 1.418 7.935 43.126", "Ge 0.286 6.138 41.992", "Ge -0.920 8.623 43.665", "Ni -2.494 12.145 39.566", "Ni -3.809 14.323 40.330", "Ge -0.274 11.502 39.101", "Ge -5.291 5.746 40.776", "Ni 0.196 10.357 42.416", "Ni -0.940 12.800 43.079", "Ge -2.108 11.122 41.804", "Ge -3.289 13.437 43.616", "Ni -1.836 10.510 37.696", "Ni 3.052 8.693 45.278", "Ni -2.171 3.079 45.931", "Ge -6.631 8.046 44.730", "Ge 0.176 2.421 46.470", "Ni -6.185 7.170 48.078", "Ni 3.066 8.722 50.902", "Ni -2.145 3.104 51.548", "Ni 0.633 1.540 48.733", "Ge -6.630 8.059 50.344", "Ge 3.511 7.814 47.532", "Ge -1.707 2.205 49.289", "Ge 0.181 2.462 52.120", "Ni -6.194 7.193 53.686", "Ni 0.628 1.575 54.348", "Ge 3.508 7.854 53.140", "Ge -1.709 2.236 54.894", "Ni -3.363 5.512 45.269", "Ni -4.546 7.931 45.915", "Ge -1.035 4.828 44.749", "Ge -2.220 7.260 46.468", "Ni -0.578 3.949 48.070", "Ni -3.353 5.515 50.899", "Ni -4.551 7.921 51.547", "Ni -1.769 6.361 48.728", "Ge -1.015 4.846 50.337", "Ge -2.916 4.619 47.526", "Ge -4.107 7.031 49.289", "Ge -2.226 7.278 52.121", "Ni -0.576 3.983 53.686", "Ni -1.780 6.391 54.348", "Ge -2.913 4.644 53.140", "Ge -4.117 7.052 54.894", "Ni -5.765 10.320 45.279", "Ni 1.060 4.683 45.917", "Ge -3.422 9.700 44.710", "Ge -4.621 12.068 46.472", "Ni -2.973 8.776 48.079", "Ni -5.761 10.330 50.900", "Ni 1.060 4.708 51.545", "Ni -4.181 11.181 48.739", "Ge -3.418 9.666 50.343", "Ge -5.311 9.433 47.538", "Ge 1.500 3.811 49.285", "Ge -4.635 12.094 52.120", "Ni -2.984 8.799 53.686", "Ni -4.188 11.206 54.348", "Ge -5.321 9.460 53.140", "Ge 1.501 3.841 54.894", "Ni -0.145 7.106 45.261", "Ni -1.348 9.528 45.934", "Ge 2.197 6.422 44.715", "Ge 0.979 8.849 46.478", "Ni 2.639 5.558 48.079", "Ni -0.142 7.117 50.901", "Ni -1.342 9.524 51.553", "Ni 1.436 7.958 48.740", "Ge 2.198 6.449 50.345", "Ge 0.305 6.213 47.524", "Ge -0.900 8.632 49.292", "Ge 0.983 8.883 52.121", "Ni 2.635 5.588 53.686", "Ni 1.431 7.996 54.348", "Ge 0.297 6.249 53.140", "Ge -0.906 8.657 54.894", "Ni -2.547 11.946 45.260", "Ni -3.751 14.325 45.913", "Ge -0.222 11.271 44.692", "Ge -5.427 5.657 46.472", "Ni 0.231 10.377 48.082", "Ni -2.547 11.936 50.901", "Ni -3.750 14.340 51.547", "Ni -0.970 12.791 48.739", "Ge -0.210 11.269 50.341", "Ge -2.106 11.048 47.533", "Ge -3.309 13.450 49.290", "Ge -5.435 5.674 52.121", "Ni 0.227 10.404 53.686", "Ni -0.977 12.812 54.348", "Ge -2.110 11.065 53.140", "Ge -3.314 13.473 54.894"]}, "notes_on_the_results": {"warnings": ["HSE06 puts another of the sites 0.06 eV under r²SCAN's lowest, which the main values keep.", "In r²SCAN the Fermi level of the clean and doped cells lies at or past a band edge of Ge. Carriers then limit the shift, which depends on the method's gap and the slab's thickness.", "In HSE06 the Fermi level of the clean and doped cells lies at or past a band edge of Ge. Carriers then limit the shift, which depends on the method's gap and the slab's thickness."]}, "run_times": ["r²SCAN relaxation in our DFT code, 28 runs (265 to 266 atoms): 689 to 2,803 s each on 32 vCPUs (AMD EPYC).", "search of the dopant's sites with the learned potential PET-MAD (265 atoms): 982 s on 16 vCPUs (Intel Xeon).", "r²SCAN single point in our DFT code, 14 runs (2 to 265 atoms): 5 to 612 s each on 16 vCPUs (AMD EPYC).", "r²SCAN single point in our DFT code, 13 runs (265 atoms): 443 to 1,227 s each on 32 vCPUs (AMD EPYC).", "run in our DFT code that needed a larger machine (265 atoms): 964 s on 32 vCPUs (AMD EPYC).", "r²SCAN single point in our DFT code (265 atoms): 1,021 s on 60 vCPUs (AMD EPYC).", "HSE06 single point in our DFT code, 12 runs (265 atoms): 643 to 1,645 s each on 60 vCPUs (Intel Xeon).", "r²SCAN band edges of a bulk crystal in our DFT code, 2 runs (2 atoms): 6 to 7 s each on 16 vCPUs (AMD EPYC).", "HSE06 band edges of a bulk crystal in our DFT code (2 atoms): 9 s on 16 vCPUs (AMD EPYC)."]}